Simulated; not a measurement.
{"formula": "ZnInGaTe2Se2", "space_group": "P1", "property": "lattice thermal conductivity", "of": {"temperature_K": 300}, "method": {"name": "the phonons' Boltzmann equation with three-phonon, four-phonon and isotope scattering, and wave-like tunnelling between branches, on forces from r²SCAN+rVV10", "program": "The DFT code, phono3py 4.13 and FourPhonon 1.3, with our own scripts for the force constants", "known_error": "In our test of r²SCAN near 300 K on 44 crystals that are bonded in three dimensions, it lay typically 13% above single crystals' measured values and 50% above polycrystals', and one in ten was off by a factor of 2."}, "notes": ["In and Ga are ordered here on sites with like surroundings, over which a real sample may mix them at random. The conductivity is the ordered model's. Scattering by disorder is left out, so the disordered alloy's may be several times lower, above all where it mixes unlike masses.", "The conductivity is a mean over directions, for the perfect lattice as it is at 0 K, whether or not that survives to this temperature.", "The force constants were fitted to the forces in 296 randomly displaced supercells, with Born charges found by perturbation theory with r²SCAN.", "The strongest bonds set the cubic forces' share, which says little of a loosely held atom.", "The carriers' medians are weighted by the heat that each mode carries, and that of the free path needn't be the product of the other two. These medians follow whichever modes still carry the heat, so more scattering can raise them.", "Branches are counted from the lowest at each wavevector.", "The phonons' mesh has 1,573 wavevectors, and a listed mode's share of the heat is that of all its equivalent wavevectors together. The modes nearest Γ also stand for the longer waves that the mesh misses, so their shares, and those of the lowest frequencies, depend on the mesh.", "Tunnelling between branches is in the conductivity, and is left out of the shares of the heat and of the medians.", "The grains' walls are taken to scatter every phonon. The values by axis within one grain include tunnelling.", "An element's sites are numbered in the order in which the structure lists them.", "Wavevectors q are in the reciprocal axes of the conventional cell.", "The values leave out spin–orbit coupling.", "The remaining notes are on the crystal's structure and ground state.", "The gap in r²SCAN+rVV10 is typically 20 to 30% too narrow, by our tests.", "With spin–orbit coupling a gap in r²SCAN+rVV10 is usually too narrow, so it needn't be nearer the real one than the gap without."], "values": {"conductivity_W_per_m_K": 5.1, "conductivity_by_axis_W_per_m_K": {"a": 4.4, "b": 4.7, "c": 5.8}, "principal_conductivities_W_per_m_K": [4.4, 4.7, 6.2], "isotopically_pure_conductivity_W_per_m_K": 5.2, "conductivity_in_100_nm_grains_W_per_m_K": 2.6, "conductivity_by_axis_within_one_100_nm_grain_W_per_m_K": {"a": 2.2, "b": 2.4, "c": 3.0}, "frequency_below_which_heat_is_carried_in_100_nm_grains_cm-1": {"50%": 39, "90%": 71}, "percent_of_heat_by_the_lowest_three_branches_in_100_nm_grains": 79, "lattice_thermal_diffusivity_mm2_per_s": 3.7, "isochoric_heat_capacity_MJ_per_m3_K": 1.38, "heat_carriers": {"median_free_path_nm": 95, "median_speed_km_per_s": 1.9, "median_lifetime_ps": 48, "percent_of_heat_capacity_that_carries_half_the_heat": 0.99}, "frequency_below_which_heat_is_carried_cm-1": {"50%": 31, "90%": 57}, "percent_of_heat_by_frequency_cm-1": {"0 to 10": 6, "10 to 20": 22, "20 to 30": 19, "30 to 40": 24, "40 to 50": 14, "50 to 60": 6, "60 to 70": 3, "70 to 80": 2, "over 80": 3}, "percent_of_heat_by_branch": {"1": 35, "2": 28, "3": 25, "4": 2, "5": 2, "6": 2, "7 to 21": 5}, "modes_that_carry_the_most_heat": [{"branch": 1, "at": "q = (0, 1/11, 0)", "equivalent_wavevectors": 2, "frequency_cm-1": 10, "speed_km_per_s": 2.4, "lifetime_ps": 280, "percent_of_heat": 1.6}, {"branch": 1, "at": "q = (1/13, 0, −1/11)", "equivalent_wavevectors": 2, "frequency_cm-1": 8, "speed_km_per_s": 1.8, "lifetime_ps": 540, "percent_of_heat": 1.6}, {"branch": 1, "at": "q = (1/13, 0, 0)", "equivalent_wavevectors": 2, "frequency_cm-1": 8, "speed_km_per_s": 2.2, "lifetime_ps": 380, "percent_of_heat": 1.5}, {"branch": 3, "at": "q = (0, 1/11, 0)", "equivalent_wavevectors": 2, "frequency_cm-1": 18, "speed_km_per_s": 3.1, "lifetime_ps": 150, "percent_of_heat": 1.5}, {"branch": 1, "at": "q = (0, 1/11, −1/11)", "equivalent_wavevectors": 2, "frequency_cm-1": 9, "speed_km_per_s": 2.0, "lifetime_ps": 370, "percent_of_heat": 1.5}, {"branch": 3, "at": "q = (1/13, 0, 0)", "equivalent_wavevectors": 2, "frequency_cm-1": 17, "speed_km_per_s": 3.5, "lifetime_ps": 140, "percent_of_heat": 1.4}, {"branch": 3, "at": "q = (0, 0, 1/11)", "equivalent_wavevectors": 2, "frequency_cm-1": 17, "speed_km_per_s": 3.3, "lifetime_ps": 140, "percent_of_heat": 1.4}, {"branch": 3, "at": "q = (1/13, 0, −1/11)", "equivalent_wavevectors": 2, "frequency_cm-1": 19, "speed_km_per_s": 3.5, "lifetime_ps": 110, "percent_of_heat": 1.2}], "heat_capacity_weighted_anharmonic_linewidth_percent_of_frequency": 1.0, "cubic_forces_at_classical_thermal_displacements_percent_of_harmonic": 19, "four_phonon_percent_of_heat_carrying_phonons_scattering": 9, "tunnelling_percent_of_conductivity": 1}, "structure": {"cell": {"a": 5.882, "b": 5.954, "c": 7.055, "alpha": 113.91, "beta": 114.61, "gamma": 89.97}, "sites": [["Zn", "1a", 0, 0, 0], ["In", "1a", 0.5017, 0.4669, 0.0059], ["Ga", "1a", 0.7282, 0.2311, 0.5031], ["Te", "1a", 0.1091, 0.6143, 0.7198], ["Te", "1a", 0.9141, 0.8721, 0.2844], ["Se", "1a", 0.364, 0.3589, 0.2714], ["Se", "1a", 0.6174, 0.0844, 0.7354]], "relaxed_in": "r²SCAN+rVV10", "starting_structure": "a calculated one from the Open Quantum Materials Database"}, "ground_state": {"method": "r²SCAN+rVV10", "program": "dft", "energy_above_hull_meV_per_atom": 28, "magnetic_order": "none"}, "notes_on_the_results": {"notes": ["The direction of the lowest principal value lies 1° from a.", "The conductivity would be 10% higher without four-phonon scattering, and unchanged in the relaxation-time approximation.", "Our own correction for the longest sound waves, which phono3py's mesh samples poorly, gives 11% of the conductivity.", "By the fitted force constants, the lowest optical mode at Γ is 62 cm⁻¹, with 46% of its kinetic energy on Te (32% on Te1 and 13% on Te2), 20% on In and 19% on Se (11% on Se2); and the lowest mode of the waves that double the cell, at q = (1/2, 1/2, 1/2), is 35 cm⁻¹, with 39% of its kinetic energy on Te (26% on Te2 and 13% on Te1), 20% on Se (14% on Se1), 19% on In and 14% on Ga. Under 40 cm⁻¹ the fit can be off by tens of cm⁻¹, and can hide a weak instability. A mode can be low because its atoms are heavy, so these shares needn't show which atom is held most loosely.", "A separate calculation of its harmonic spectrum, by frozen waves, found no imaginary mode at its own wavevectors."]}, "run_times": {"this_property": ["Drawing of randomly displaced supercells: 1 s on 4 vCPUs (AMD EPYC).", "r²SCAN+rVV10 single point, 208 runs: from 8 s (28 atoms, 9 k-points) to 44 s (35 atoms, 9 k-points) on 16 vCPUs, summing to 60 min.", "r²SCAN+rVV10 single point, 92 runs: from 9 s (21 atoms, 9 k-points) to 60 s (21 atoms, 12 k-points) on 4 vCPUs, summing to 58 min.", "r²SCAN DFPT permittivity and Born charges with their ground state (7 atoms, 96 k-points, 294-point k-mesh for the density and further k-points of its own for the field's response): 3.3 min on 16 vCPUs (Intel Xeon).", "phono3py and FourPhonon, phonon Boltzmann transport with three-phonon scattering and randomly sampled four-phonon processes, after a fit of force constants to given forces (7 atoms, 1,573 three-phonon q-points): 14 min on 16 vCPUs (AMD EPYC).", "Together these used 25 vCPU-hours."]}}